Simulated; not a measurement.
{"formula": "Ra2CrTaO6", "space_group": "Fm-3m", "property": "orbital make-up of the electronic states", "method": {"name": "r²SCAN+U (U = 1 eV on Cr), with Löwdin's projections of the states", "program": "our DFT code", "known_error": "In our tests on eleven compounds of Cr to Ni, VASP's U, which acts on other orbitals than our DFT code's, gave the d states 1 to 9 points more of the valence edge, in one made the lowest empty state another band's, and moved the d states' centre up by up to 0.4 eV and the anion's p down by up to 0.6 in the five where those were compared, while another choice of orbitals often changes a share by 10 to 60% of itself."}, "notes": ["Our DFT code projects the states on free atoms' orbitals, made orthogonal by Löwdin's method, and our own script averages over energy, so counts and shares are approximate.", "A shell's centre is the mean energy of the middle 80% of its filled states, over all its element's atoms, and its marks are the means around their 10% and 90% points. Its count includes its share of the bonds, so a formally empty shell has one too.", "What a shell has below the lowest energy that is counted, as in the 2s bands of N, O and F, is left out, so its count can be short.", "Energies are from the valence-band top, and states are counted down to −12 eV. A shell may have gaps between its marks, so its centre is a mean and needn't be a level. Weight in a distant band can pull a mark far out, and the centre too.", "The U lowers the filled states of the shell that it acts on and raises the empty ones, so these figures depend on its size.", "The shares of the highest filled and the lowest empty state are means over any states that are degenerate with them. Those within 0.3 eV can differ, since a flatter band nearby can outweigh that state.", "The rest of the states lies in shells that aren't named, such as most elements' outer s, or in no orbital, as between the atoms. Most metals' empty p shells aren't projected on, so their neighbours' counts and shares take in part of that weight.", "The empty d shell of Ra is projected on for the shares, and not for the counts.", "The d shell of Ra is wide enough to take in part of the neighbours' states, so its weight in the filled states can be too high.", "These states are calculated without spin–orbit coupling, which would split Ta 5d.", "The remaining notes are on the crystal's structure and ground state.", "Nearly all the compounds of Ra from which the hull is built are copies of like elements' compounds, so a missing competing phase is likelier than usual.", "In our tests on oxides, the gap in r²SCAN with a U missed measured ones by 0.5 eV on average, and was about as often too wide as too narrow.", "r²SCAN+U can choose the wrong magnetic order, or give one to a crystal that really has none."], "caution": "The crystal's structure or ground state is in some doubt; see the notes after the results.", "structure": {"cell": {"a": 8.171}, "sites": [["Ra", "8c", 0.25, 0.25, 0.25], ["Cr", "4a", 0, 0, 0], ["Ta", "4b", 0.5, 0.5, 0.5], ["O", "24e", 0.2533, 0, 0]], "relaxed_in": "r²SCAN+U (U = 1 eV on Cr)", "starting_structure": "a guess, made by putting other elements into a known structure and scaling its cell"}, "values": {"filled_shells": {"Cr 3d": {"electrons_per_atom": 4.1, "centre_eV": -2.22, "lower_mark_eV": -4.3, "upper_mark_eV": -0.3}, "Ta 5d": {"electrons_per_atom": 2.5, "centre_eV": -3.69, "lower_mark_eV": -6.3, "upper_mark_eV": -2.2}, "O 2p": {"electrons_per_atom": 5.1, "centre_eV": -2.38, "lower_mark_eV": -4.8, "upper_mark_eV": -0.7}}, "shares_within_0.3_eV_of_the_valence_band_top_percent": {"O 2p": 54, "Cr 3d": 39, "Ra 6d": 2, "Ta 5d": 1, "the rest": 4}, "shares_within_0.3_eV_of_the_conduction_band_bottom_percent": {"Cr 3d": 70, "O 2p": 12, "Ta 5d": 7, "the rest": 11}, "shares_of_the_highest_filled_state_percent": {"O 2p": 52, "Cr 3d": 43, "Ra 6d": 2, "the rest": 2}, "shares_of_the_lowest_empty_state_percent": {"Cr 3d": 72, "Ta 5d": 9, "O 2p": 7, "Ra 6d": 1, "the rest": 11}}, "ground_state": {"method": "r²SCAN+U", "program": "our DFT code", "energy_above_hull_meV_per_atom": 28, "magnetic_order": "antiferromagnetic"}, "notes_on_the_results": {"notes": ["The remaining notes are on the crystal's structure and ground state.", "The crystal lies 28 meV per atom above another structure of this formula, one built by analogy with a form of Ba₂CrTaO₆, in space group P6_3/mmc.", "In rougher runs, whose k-points may differ, another magnetic order lies only 0.8 meV per Cr above the one that is given, and has a gap in r²SCAN+U that is about 0.4 eV wider."]}, "run_times": {"this_property": ["Our DFT code, r²SCAN+U single point with density of states, 2 runs (20 atoms, 75 k-points, 700-point k-mesh for the density of states, spin-polarised): 61 to 84 s each on 16 vCPUs (Intel Xeon).", "Of these, the runs added for the analysis of the shells (methods run: r²SCAN+U) used 16 vCPU-minutes.", "Of these, the runs added for the analysis of the band edges (methods run: r²SCAN+U) used 22 vCPU-minutes.", "A calculation may also rest on runs that weren't added for it."]}}